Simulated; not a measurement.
{"formula": "Ag2PuO4", "space_group": "P2/m", "property": "band gap", "method": {"name": "HSE06, without phonons or spin–orbit coupling", "program": "dft", "known_error": "We have no test on such magnets, and in our tests on four magnetic dioxides of actinides HSE06 missed the measured gap by 0.3 eV on average."}, "notes": ["Spin–orbit coupling, which is left out, splits a partly filled f shell, and may change this gap markedly.", "Coordinates of k are in the reciprocal axes of the conventional cell.", "The remaining notes are on the crystal's structure and ground state.", "A partly filled 5f shell has several states in r²SCAN, and a calculation can end in one that is up to 0.1 eV per atom above the lowest, with another gap and another ranking of the magnetic orders. An order of the 5f electrons can distort a crystal far more here than it really does: in our tests it strained a cubic one by 3.5%.", "r²SCAN puts the filled 5f levels of plutonium too high and the empty ones too low, so the real gap may be much wider than r²SCAN's, as it was by 1.5 to 2 eV in our tests of three dioxides.", "r²SCAN can choose the wrong magnetic order, or give one to a crystal that really has none."], "caution": "The crystal's structure or ground state is in some doubt; see the notes after the results.", "values": {"band_gap_eV": 1.83, "gap_type": "direct", "valence_top_at": "zone-boundary point k = (0.5, 0.5, −0.5)", "conduction_bottom_at": "zone-boundary point k = (0.5, 0.5, −0.5)", "least_direct_gap_eV": 1.83, "band_gap_with_spin_orbit_eV": null}, "structure": {"cell": {"a": 6.265, "b": 3.624, "c": 6.355, "beta": 116.74}, "sites": [["Ag", "1a", 0, 0, 0], ["Ag", "1g", 0.5, 0, 0.5], ["Pu", "1e", 0.5, 0.5, 0], ["O", "2m", 0.3724, 0, 0.1368], ["O", "2n", 0.2234, 0.5, 0.7441]], "relaxed_in": "r²SCAN", "starting_structure": "a calculated one from the Alexandria database"}, "ground_state": {"method": "r²SCAN", "program": "dft", "energy_above_hull_meV_per_atom": 63, "band_gap_eV": 0.74, "band_gap_with_spin_orbit_eV": 0.76, "magnetic_order": "ferromagnetic", "kind_of_order_is_decided_in_this_method": false}, "notes_on_the_results": {"notes": ["Both edges belong to the majority spin.", "HSE06 with spin–orbit coupling isn't set up here for magnets. The change that the coupling makes in r²SCAN would leave a gap of 1.85 eV, but what it does to this partly filled shell there needn't hold in HSE06.", "The remaining notes are on the crystal's structure and ground state.", "The crystal's relaxation began in space group Cmmm with 7 atoms in the primitive cell, and didn't keep that symmetry.", "The ground state's moments on plutonium are the spins alone, without the orbital moments that spin–orbit coupling brings. The real moments on plutonium, and their order, may be quite different, or they may vanish.", "The magnetic order is undecided, since the lowest states are too close to rank with confidence.", "The gap depends on the order: in r²SCAN and on the same k-points, another state, with opposed spins and no net moment, has a gap that is 0.06 eV wider."]}, "run_times": {"this_property": ["HSE06 single point with band energies, 2 runs (7 atoms, 60 k-points, bands at 7 k-points, spin-polarised): 2.6 to 3.4 min each on 16 vCPUs.", "PBEsol+U single point, 3 runs (7 atoms, 24 k-points, spin-polarised): 7 to 31 s each on 4 vCPUs (AMD EPYC), summing to 52 s.", "PBEsol+U search for the lowest filling of the orbitals (7 atoms, 24 k-points, spin-polarised, light settings): 42 s on 4 vCPUs (AMD EPYC).", "Together these used 1.7 vCPU-hours."]}}